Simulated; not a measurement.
{"formula": "Sr2MnPtO6", "space_group": "I4/m", "property": "orbital make-up of the electronic states", "method": {"name": "r²SCAN+U (U = 1.7 eV on Mn), with Löwdin's projections of the states", "program": "our DFT code", "known_error": "In our tests on eleven compounds of Cr to Ni, VASP's U, which acts on other orbitals than our DFT code's, gave the d states 1 to 9 points more of the valence edge, in one made the lowest empty state another band's, and moved the d states' centre up by up to 0.4 eV and the anion's p down by up to 0.6 in the five where those were compared, while another choice of orbitals often changes a share by 10 to 60% of itself."}, "notes": ["Our DFT code projects the states on free atoms' orbitals, made orthogonal by Löwdin's method, and our own script averages over energy, so counts and shares are approximate.", "A shell's centre is the mean energy of the middle 80% of its filled states, over all its element's atoms, and its marks are the means around their 10% and 90% points. Its count includes its share of the bonds, so a formally empty shell has one too.", "What a shell has below the lowest energy that is counted, as in the 2s bands of N, O and F, is left out, so its count can be short.", "Energies are from the Fermi level, and states are counted down to −12 eV. A shell may have gaps between its marks, so its centre is a mean and needn't be a level. Weight in a distant band can pull a mark far out, and the centre too.", "The U lowers the filled states of the shell that it acts on and raises the empty ones, so these figures depend on its size.", "Densities of states are of both spins, and are converged to about 5%, except beside narrow peaks and in dips. Those at the Fermi level are averaged over about 0.1 eV, so beside a steep edge they take in its tail.", "The rest of the states lies in shells that aren't named, such as most elements' outer s, or in no orbital, as between the atoms. Most metals' empty p shells aren't projected on, so their neighbours' counts and shares take in part of that weight.", "The empty d shell of Sr is projected on for the shares, and not for the counts.", "The d shell of Sr is wide enough to take in part of the neighbours' states, so its weight at the Fermi level can be too high.", "These states are calculated without spin–orbit coupling, which would split Pt 5d.", "The remaining notes are on the crystal's structure and ground state.", "r²SCAN+U can choose the wrong magnetic order, or give one to a crystal that really has none."], "caution": "The crystal's structure or ground state is in some doubt; see the notes after the results.", "structure": {"cell": {"a": 5.433, "c": 8.023}, "sites": [["Sr", "4d", 0, 0.5, 0.25], ["Mn", "2a", 0, 0, 0], ["Pt", "2b", 0, 0, 0.5], ["O", "4e", 0, 0, 0.2469], ["O", "8h", 0.1943, 0.2934, 0]], "relaxed_in": "r²SCAN+U (U = 1.7 eV on Mn)", "starting_structure": "a calculated one from the Alexandria database"}, "values": {"filled_shells": {"Mn 3d": {"electrons_per_atom": 4.8, "centre_eV": -4.34, "lower_mark_eV": -6.3, "upper_mark_eV": -1.3}, "Pt 5d": {"electrons_per_atom": 7.5, "centre_eV": -4.21, "lower_mark_eV": -6.7, "upper_mark_eV": -0.4}, "O 2p": {"electrons_per_atom": 5.1, "centre_eV": -3.03, "lower_mark_eV": -6.2, "upper_mark_eV": -0.8}}, "states_at_the_fermi_level_per_eV_per_atom": 0.29, "mean_states_per_eV_per_atom_in_ranges_from_the_fermi_level": {"−1.5 to 0 eV": 0.67, "−0.3 to 0 eV": 0.55, "0 to 0.3 eV": 0.14, "0 to 1.5 eV": 0.13}, "shares_at_the_fermi_level_percent": {"O 2p": 57, "Pt 5d": 32, "Mn 3d": 6, "Sr 4d": 2, "the rest": 3}, "states_at_the_fermi_level_per_eV_per_atom_of_its_element": {"Sr 4d": 0.034, "Mn 3d": 0.18, "Pt 5d": 0.91, "O 2p": 0.27}}, "ground_state": {"method": "r²SCAN+U", "program": "our DFT code", "energy_above_hull_meV_per_atom": 68, "magnetic_order": "ferromagnetic", "kind_of_order_is_decided_in_this_method": false}, "notes_on_the_results": {"notes": ["Within 1.5 eV of the Fermi level the density of states, per eV and atom and averaged over about 0.1 eV, is highest (1.33) at −1.40 eV. It stays above half of that from −2.43 to −1.23 eV, which reaches beyond those 1.5 eV. Within 1.5 eV of the Fermi level it is lowest (0.075) at +0.30 eV.", "The remaining notes are on the crystal's structure and ground state.", "The magnetic order is undecided, since the lowest states are too close to rank with confidence.", "The electrons with a U may settle in several states, and this is the lowest that a search found in this cell.", "The crystal comes out as a metal with its U, which suits insulators: a U favours moments, and an order of charges or orbitals that would open a gap can be missed."]}, "run_times": {"this_property": ["Our DFT code, r²SCAN+U single point with density of states, 2 runs (10 atoms, 9×9×9 k-mesh, 16×16×16 k-mesh for the density of states, spin-polarised): 49 to 67 s each on 16 vCPUs (AMD EPYC).", "Of these, the runs added for the analysis of the shells (methods run: r²SCAN+U) used 18 vCPU-minutes.", "Of these, the runs added for the analysis of the Fermi level (methods run: r²SCAN+U) used 13 vCPU-minutes.", "A calculation may also rest on runs that weren't added for it."]}}